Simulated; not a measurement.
{"formula": "TlAuThTe3", "space_group": "Cmcm", "property": "Bader charges", "method": {"name": "r²SCAN+rVV10, with Bader's analysis of the density", "program": "our DFT code", "known_error": "In our tests on over 100 crystals, our DFT code's and VASP's mean charges of an element differed by 0.01 e in the median, and by about 0.3 e at most, in perchlorates, where our DFT code's match a calculation with all the electrons."}, "notes": ["Sites are numbered by element in the order of the structure's list, and are given only where an element's atoms differ by 0.05 e or more.", "A Bader charge is not an oxidation state: in a salt it's usually smaller, and in an alloy it also counts how the atoms share the space.", "Our own script averages the atoms' charges, and gives any maximum of the density on a bond between two like atoms of a non-metal or metalloid to those atoms.", "The values leave out spin–orbit coupling.", "The remaining notes are on the crystal's structure and ground state.", "The gap in r²SCAN+rVV10 is typically 20 to 30% too narrow, by our tests.", "With spin–orbit coupling a gap in r²SCAN+rVV10 is usually too narrow, so it needn't be nearer the real one than the gap without."], "structure": {"cell": {"a": 4.4, "b": 15.314, "c": 11.403}, "sites": [["Tl", "4c", 0, 0.2401, 0.25], ["Au", "4c", 0, 0.532, 0.25], ["Th", "4a", 0, 0, 0], ["Te", "4c", 0, 0.9169, 0.25], ["Te", "8f", 0, 0.3591, 0.556]], "relaxed_in": "r²SCAN+rVV10", "starting_structure": "a calculated one from the Open Quantum Materials Database"}, "values": {"mean_charges_e": {"Tl": 0.53, "Au": -0.46, "Th": 2.02, "Te": -0.7}, "charges_of_unlike_sites_e": {"Te1": -0.6, "Te2": -0.75}, "mean_basin_volumes_Å3": {"Tl": 30.3, "Au": 25.7, "Th": 23.1, "Te": 37.7}}, "ground_state": {"method": "r²SCAN+rVV10", "program": "our DFT code", "energy_above_hull_meV_per_atom": 0, "magnetic_order": "none"}, "run_times": {"this_property": ["Our DFT code, r²SCAN+rVV10 single point with Bader charges (12 atoms, 120 k-points): 53 s on 4 vCPUs (Intel Xeon)."]}}